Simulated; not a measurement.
{"formula": "Rb2UO2Cl4·2H2O", "space_group": "P-1", "property": "refractive index and optical absorption", "method": {"name": "r²SCAN with spin–orbit coupling, by independent particles, with the shift that would give HSE06's gap without the coupling, and without excitons, local fields or phonons", "program": "dft", "known_error": "In our tests it missed 15 measured gaps of compounds of Tl, Pb or Bi by 0.4 eV on average, mostly too low, and eight refractive indices were 4% too high."}, "notes": ["Each transition is smeared by 0.1 eV, which limits how well an onset is placed.", "The onsets share the error of HSE06's gap.", "The remaining notes are on the crystal's structure and ground state.", "Where empty 5f levels set the gap, that in r²SCAN can be far narrower than a hybrid functional's, and we haven't tested it against measurement.", "With spin–orbit coupling a gap in r²SCAN is usually too narrow, so it needn't be nearer the real one than the gap without."], "caution": "Some of these results are doubtful; see the notes after them.", "values": {"refractive_index_at_long_wavelengths": 1.63, "electronic_permittivity": 2.65, "refractive_index_at_589_nm": 1.65, "refractive_index_at_589_nm_by_polarisation": {"along a": 1.64, "at 50° from b": 1.65, "at 37° from c": 1.67}, "birefringence_at_long_wavelengths": 0.019, "birefringence_at_589_nm": 0.03, "abbe_number": 34, "onset_of_direct_absorption_at_1_per_μm_eV": 4.21, "onset_above_band_gap_eV": 0.2, "onset_of_direct_absorption_at_10_per_μm_eV": 4.46, "direct_absorption_at_589_nm_per_μm": 0, "efficiency_of_an_ideal_solar_cell_0.5_μm_thick_by_direct_absorption_percent": 0.0}, "structure": {"cell": {"a": 6.834, "b": 6.916, "c": 7.444, "alpha": 91.94, "beta": 100.98, "gamma": 118.91}, "sites": [["Rb", "2i", 0.4301, 0.7588, 0.2571], ["U", "1a", 0, 0, 0], ["O", "2i", 0.2497, 0.9836, 0.9882], ["O", "2i", 0.2502, 0.7701, 0.5767], ["H", "2i", 0.1017, 0.7586, 0.5691], ["H", "2i", 0.2536, 0.6684, 0.6615], ["Cl", "2i", 0.1692, 0.3831, 0.8588], ["Cl", "2i", 0.2074, 0.2236, 0.3431]], "relaxed_in": "r²SCAN", "starting_structure": "a measured one from the Crystallography Open Database"}, "ground_state": {"method": "r²SCAN", "program": "dft", "energy_above_hull_meV_per_atom": 0, "magnetic_order": "none"}, "notes_on_the_results": {"notes": ["Every transition is moved up by 1.67 eV, which without the coupling would make the least direct gap 4.28 eV, as in HSE06. The coupling narrows r²SCAN's least direct gap by 0.25 eV, to 2.36 eV, which the shift makes 4.03 eV. It narrows r²SCAN's band gap by 0.26 eV, and the same change turns the 4.27 eV in HSE06 into 4.01 eV.", "Some polarisation reaches 1 per μm at 4.18 eV, and at 5.40 eV all of them do, a spread of 1.21 eV. The first polarisation lies at 32° from c and the last at 4° from a, 87° apart.", "Up to 11 eV, the mean ε₂, smoothed, has 5 peaks, of which the lowest in energy and the most prominent are 0.94 at 4.6 eV, 1.1 at 5.3 eV, 1.7 at 8.5 eV and 2.3 at 9.5 eV.", "Without the coupling, by the same functional and shift, absorption would reach 1 per μm at 4.51 eV, which is 0.24 eV above its band gap of 4.27 eV; the spread between polarisations would be 1.05 eV; the index at 589 nm would be 1.66; the Abbe number would be 34.2; a film's efficiency would be 0.0%.", "With an empty 5f shell, the real absorption can begin far under HSE06's gap. UO₃'s begins about 1 eV under it (Wei et al., Chem. Sci. 16, 6744, 2025), and uranyl salts absorb from 2.5 eV (Skrodzki et al., Sci. Rep. 8, 11629, 2018), though our HSE06 gives UO₂F₂ a gap of 5.0 eV. r²SCAN misplaces the f levels of uranium, so the transitions from or to them are unreliable.", "A uranyl group also absorbs light from about 2.5 eV (Skrodzki et al., 2018, Sci. Rep. 8, 11629), by an excitation within the group, which a band gap leaves out."]}, "run_times": {"this_property": ["r²SCAN single point (15 atoms, 48 k-points): 14 s on 4 vCPUs (AMD EPYC).", "HSE06 single point with band energies (15 atoms, 48 k-points, bands at 5 k-points): 2.6 min on 16 vCPUs (AMD EPYC).", "r²SCAN+SOC single point with band energies (15 atoms, 48 k-points, with a search for the band edges over many further k-points): 3.0 min on 16 vCPUs (AMD EPYC).", "r²SCAN+SOC single point with independent-particle optics (15 atoms, 80 k-points, 640-point k-mesh for the optics, 140 empty bands): 43 min on 16 vCPUs (AMD EPYC).", "r²SCAN single point with independent-particle optics (15 atoms, 80 k-points, 640-point k-mesh for the optics, 70 empty bands): 1.7 min on 16 vCPUs (AMD EPYC).", "r²SCAN single point with independent-particle optics (15 atoms, 60 k-points, 70 empty bands): 4.6 min on 4 vCPUs (AMD EPYC).", "Together these used 14 vCPU-hours."]}}